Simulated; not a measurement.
{"formula": "Y6RuAg5", "space_group": "Cmmm", "property": "electric field gradients and quadrupole couplings", "method": {"name": "r²SCAN", "program": "dft", "known_error": "In our tests on 74 crystals, 83 quadrupole couplings of various elements lay typically 10% from the measured ones, and within 25% four times in five, though small ones can be far off."}, "notes": ["The gradients are for atoms at rest. Vzz is the tensor's principal value of largest size. A coupling is the size of eQVzz/h, for the isotope's tabulated quadrupole moment Q (Stone, IAEA, INDC(NDS)-0833, 2021). A site's number counts its element's sites in the structure's order."], "caution": "Some of these results are doubtful; see the notes after them.", "values": {"sites": {"Y1": {"Vzz_1e21_V_per_m2": 2.35, "asymmetry": 0.94}, "Y2": {"Vzz_1e21_V_per_m2": -1.7, "asymmetry": 0.34}, "Ru": {"Vzz_1e21_V_per_m2": -1.71, "asymmetry": 0.23, "Vzz_axis": "along a", "isotope": "101Ru", "quadrupole_coupling_size_MHz": 19.1, "highest_NQR_line_MHz": 5.66}, "Ag1": {"Vzz_1e21_V_per_m2": 2.41, "asymmetry": 0.2}, "Ag2": {"Vzz_1e21_V_per_m2": -1.24, "asymmetry": 0.81}, "Ag3": {"Vzz_1e21_V_per_m2": 1.04, "asymmetry": 0.11}}}, "structure": {"cell": {"a": 5.075, "b": 15.2, "c": 7.176}, "sites": [["Y", "4k", 0, 0, 0.2361], ["Y", "8n", 0, 0.3406, 0.2426], ["Ru", "2b", 0.5, 0, 0], ["Ag", "2c", 0.5, 0, 0.5], ["Ag", "4i", 0, 0.1709, 0], ["Ag", "4j", 0, 0.1678, 0.5]], "relaxed_in": "r²SCAN", "starting_structure": "a calculated one from the Alexandria database"}, "ground_state": {"method": "r²SCAN", "program": "dft", "energy_above_hull_meV_per_atom": 13, "magnetic_order": "none"}, "notes_on_the_results": {"notes": ["At Ru, a coarser mesh of k-points changes the gradient by 5%.", "By Löwdin's projections, Ru's d orbitals hold 7.59 electrons, and dxy + dx²−y² − (dxz + dyz)/2 − dz² is −0.01, with z along the axis of Vzz. These counts move charge from anions to cations, so they compare only between sites with like neighbours, and to about 0.03 electron. A positive imbalance makes Vzz more positive, but uneven p orbitals, which aren't counted, often outweigh it.", "At Y1, Y2, Ag1, Ag2 and Ag3, a coarser mesh of k-points may change the gradient by up to a quarter, or by 0.04 × 10²¹ V/m² where it is small.", "Where the asymmetry is near 1, Vzz's sign and axis say little."]}, "run_times": {"this_property": ["r²SCAN single point with electric field gradients, 2 runs (12 atoms): 11 s (320 k-points) and 18 s (648 k-points) on 16 vCPUs (AMD EPYC).", "r²SCAN single point (12 atoms, 320 k-points): 17 s on 16 vCPUs (AMD EPYC).", "Together these used 12 vCPU-minutes."]}}